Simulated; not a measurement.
{"formula": "Mn2C", "space_group": "Pnnm", "property": "optical response and colour of a metal", "method": {"name": "r²SCAN", "program": "dft", "known_error": "In our tests on 21 metals, its reflectance near 633 nm missed the measured one by 4 percentage points in the median, but by 19 to 28 in copper, TiN and AuAl₂, and in an earlier test by 38 in VN."}, "notes": ["The spectrum is that of independent particles, without local fields or spin–orbit coupling. The free electrons' damping isn't calculated, but taken as 0.1 eV. The transitions between bands are smeared by 0.1 eV, and their lifetimes, which would smooth peaks and dips, are left out.", "A reflectance is a flat surface's at normal incidence, and the colour is that of its mirror reflection in daylight. They and ε are means over polarisations. The film is free-standing and has that mean ε, and the sunlight is AM1.5G. The sphere is far smaller than the wavelength, and a value for a range is a mean over photon energy.", "These are the figures of the magnetic order that is given, and can change much with that order. The plasma energy and colour can be far off if the moments are false.", "The lowest plasmon is taken as the first energy at which ε₁ rises through zero with an ε₂ under 2, or under 5 if that zero is sharp. The strongest peak of energy loss can lie far higher. Over 8 eV ε₁ often grazes zero, so the plasmon can be many eV wide, and another zero could have counted. Its energy hasn't been tested against measurement.", "The remaining notes are on the crystal's structure and ground state.", "r²SCAN can give a metal moments that are too large, or that the real one lacks, and can choose the wrong order."], "values": {"unscreened_plasma_energy_of_free_electrons_eV": 4.32, "least_unscreened_plasma_energy_over_polarisations_eV": 4.05, "polarisation_of_plasmon_and_onset": "none, as they are those of the mean ε", "lowest_plasmon_eV": 12.35, "interband_onset_eV": null, "reflectance_percent": {"450 nm": 47, "550 nm": 47, "633 nm": 49, "650 nm": 49}, "permittivity_at_633_nm": {"ε1": 4.5, "ε2": 18}, "interband_ε2": {"0.5 eV": 20, "0.75 eV": 16, "1 eV": 17, "1.25 eV": 19, "1.5 eV": 21, "2 eV": 18, "3 eV": 14, "5 eV": 7.3}, "colour_CIELAB": {"L*": 74, "a*": 1, "b*": 1, "C*": 1}, "sunlight_absorbed_by_an_opaque_piece_percent": 49, "daylight_through_a_10_nm_film_percent": 26, "width_of_hyperbolic_range_eV": 0.0, "absorption_of_a_small_sphere_in_water_um2_per_um3": {"400 to 700 nm": 14, "700 to 1350 nm": 5.7}, "mean_interband_ε2_from_800_to_2500_nm": 18}, "structure": {"cell": {"a": 4.606, "b": 4.713, "c": 2.92}, "sites": [["Mn", "4g", 0.287, 0.3119, 0], ["C", "2a", 0, 0, 0]], "relaxed_in": "r²SCAN", "starting_structure": "a calculated one, made by putting other elements into a structure from the Materials Project or the Crystallography Open Database and relaxing it with the learned potential PET-OMat"}, "ground_state": {"method": "r²SCAN", "program": "dft", "energy_above_hull_meV_per_atom": 0, "magnetic_order": "ferromagnetic"}, "notes_on_the_results": {"notes": ["The free electrons' plasma energy is 4.32 eV (4.4 along a, 4.5 along b and 4.1 along c). The mean ε₁ first rises through zero at 0.90 eV, but with an ε₂ of 18 that is too damped to count as a plasmon. The lowest zero that is sharp, or has little loss, is the plasmon at 12.35 eV.", "Up to 8 eV, the mean ε₂ of the transitions between bands has local peaks of 21 at 1.5 eV and 11 at 6.0 eV. It is already over 1 at 0.3 eV, the lowest energy that is looked at, so no onset is given. A clear window, in which it stays under 1 just above the plasmon, is looked for only where the plasmon lies under 5 eV.", "At 633 nm, depending on the polarisation, it reflects 49% along a, 51% along b and 46% along c, a contrast of 5 points.", "The absorption of a small sphere of it in water has no strong, clear peak between 0.5 and 5 eV, but rises to 52 μm² per μm³ by 5 eV. The sphere's plasmon needs ε₁ near −3.5 and a small ε₂.", "From 3.40 eV to 4.15 eV, ε₁ is negative for one polarisation and positive for another, and that is the widest of several such stretches. But to count as hyperbolic it has to be larger in size than ε₂ in both, and no such range is 0.05 eV wide. Within that stretch it comes nearest at 3.56 eV, where ε is 0.90 + 12i along a, −1.1 + 13i along b and 1.2 + 15i along c."]}, "run_times": {"this_property": ["r²SCAN single point with independent-particle optics (6 atoms, 1,344 k-points, 42 empty bands, spin-polarised): 8.8 min on 4 vCPUs (AMD EPYC)."]}}